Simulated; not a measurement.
{"formula": "HgGa2Se2", "space_group": "R-3m", "property": "point defect", "of": {"defect": "Ga vacancy"}, "method": {"name": "r²SCAN+rVV10 supercell at one k-point, searched from several starting structures in PBEsol, corrected for its size, and set against HSE06's band edges", "program": "VASP 6.6.1, with our DFT code for the band edges and the permittivity, and pydefect 0.10.1 for the correction"}, "notes": ["The remaining notes are on the crystal's structure and ground state.", "The gap in r²SCAN+rVV10 is typically 20 to 30% too narrow, by our tests."], "caution": "Some of these results are doubtful; see the notes after them.", "values": {"stable_charges": null, "transition_levels": null, "formation_energy_with_fermi_level_at_valence_band_top_eV": null, "formation_energy_with_fermi_level_in_mid_gap_eV": null}, "structure": {"cell": {"a": 3.74, "c": 32.624}, "sites": [["Hg", "3a", 0, 0, 0], ["Ga", "6c", 0, 0, 0.4628], ["Se", "6c", 0, 0, 0.2396]], "relaxed_in": "r²SCAN+rVV10", "starting_structure": "a calculated one from the Alexandria database"}, "ground_state": {"method": "r²SCAN+rVV10", "program": "our DFT code", "energy_above_hull_meV_per_atom": 49, "magnetic_order": "none"}, "notes_on_the_results": {"notes": ["Charges from +3 to −1 were calculated, in a supercell of 50 atoms whose images lie 9.9 Å apart. There, at one mean-value k-point, away from Γ, VASP relaxed nine defect structures with PBEsol, and then, with r²SCAN+rVV10, the best at each charge that the defect held. A relaxation stops, often at its first step in the second functional, once it is predicted to gain under 4 meV more in the first or 8 meV in the second, and that gain is counted. One that runs out of steps may have up to 50 meV left. The size correction (after Kumagai and Oba) uses a static permittivity taken as 7.4 to 10.1 by axis. In our DFT code's perturbation theory with r²SCAN a polar vibration is too near zero in frequency to fix the permittivity, and that vibration is taken as real and very soft.", "The band edges are HSE06's, by our DFT code, 1.8 eV apart. Aligned by the mean electrostatic potential, HSE06's valence-band top lies 0.16 eV below r²SCAN+rVV10's, and its conduction-band bottom 0.19 eV above r²SCAN+rVV10's, whose gap is 1.44 eV with the supercell's settings. These values leave out spin–orbit coupling, which narrows the ground state's gap by 0.09 eV. Unless it is said below, a deep level stays put while those edges move, so its depth changes by that edge's shift.", "The defect's levels aren't settled, since at a charge of +3, +1 and −1 the whole cell rearranged. Started from the same rearrangement, the perfect supercell falls by 0.82 eV in PBEsol, so at the search's rough settings the crystal itself isn't stable.", "These further numbers aren't settled. States at a charge of +3, +1 and −1 aren't counted, since the whole cell rearranged. If they are counted, then by r²SCAN+rVV10's own states, at +3, +1 and −1, (+1/−1) lies 0.85 eV below the conduction-band bottom, and the uncounted state at a charge of +3 misses being stable by 0.10 eV. A rearranged cell's energy may include the 0.82 eV that the perfect supercell gains too. The formation energy in mid-gap is then 0.83 eV, under the conditions of growth that favour the defect most.", "The remaining notes are on the crystal's structure and ground state.", "The crystal's relaxation began in space group C2/m with 5 atoms in the primitive cell, and ended within 0.03 Å of the higher symmetry of space group R-3m."], "on_the_method": {"known_error": "This sort of defect wasn't checked systematically, but donors' levels deeper than 0.1 eV were 0.4 eV from measured ones on average, and anion vacancies' 0.6 eV; formation energies were 0.5 eV off for Schottky and Frenkel pairs, nearly all in halides, and a like calculation of neutral oxygen vacancies was 0.8 eV off."}}, "run_times": {"this_property": ["Our DFT code, r²SCAN single point, 2 runs (5 atoms): 7 s (72 k-points) and 13 s (300 k-points) on 4 vCPUs (AMD EPYC).", "Our DFT code, r²SCAN single point with band energies, 2 runs (5 atoms, 72 k-points): 8 s (bands at 26 k-points) and 15 s (bands at 146 k-points) on 4 vCPUs (AMD EPYC).", "Our DFT code, HSE06 single point with band energies (5 atoms, 72 k-points, bands at 2 k-points): 27 s on 16 vCPUs (AMD EPYC).", "Our DFT code, r²SCAN single point with band energies (5 atoms, 192 k-points, bands at 4 k-points): 7 s on 4 vCPUs (Intel Xeon 6975P-C).", "Our DFT code, r²SCAN DFPT Γ-point phonons, permittivity and Born charges with their ground state (5 atoms, 110 k-points, 1,323-point k-mesh for the density and further k-points of its own for the field's response): 2.0 min on 16 vCPUs (Intel Xeon 6975P-C).", "pydefect, finite-size charge corrections, 16 runs: 2 to 3 s each on 4 vCPUs (AMD EPYC), summing to 39 s.", "Its runs, timed or not, include those on the perfect crystal, and any on an element, but not those behind its hull of competing phases."]}}